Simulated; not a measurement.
{"formula": "Mo2N", "space_group": "I4_1/amd", "property": "the elastic constants, and the bulk, shear and Young's moduli, in a hybrid", "method": {"name": "small strains in a hybrid, starting from the crystal as relaxed in r²SCANh", "program": "dft", "run_in": "r²SCANh", "as_run": ["The DFT code strained the relaxed crystal in r²SCANh. Its stresses are corrected for a coarse k-mesh by runs of r²SCAN. r²SCAN has next to no gap there, so a second coarse mesh checks that correction. With unscreened exchange a metal's shear constants may be further off."], "in_general": "The crystal is strained slightly along each independent direction, in the hybrid that relaxed it and its own magnetic order. Each cell's atoms are relaxed on a coarse k-mesh, and r²SCAN's change of stress on a fine one corrects for that, except in a magnetic or correlated insulator, or where a strain nearly closes r²SCAN's gap. The moduli are Hill's means at 0 K. The DFT code relaxes the crystal and each strained cell's atoms, and gives the stresses. Our own scripts combine them and fit the constants.", "caveats": ["Those differ slightly, which adds to the error of any difference between the runs, and can by itself fail a check."]}, "caution": "Some of these results are doubtful; see the notes after them.", "values": {"bulk_modulus_in_GPa": 333, "shear_modulus_in_GPa": 97, "Young's_modulus_in_GPa": 265}, "structure": {"origin_choice": 2, "cell": {"a": 4.24, "c": 7.903}, "sites": [["Mo", "8e", 0, 0.25, 0.1385], ["N", "4a", 0, 0.75, 0.125]], "relaxed_in": "r²SCANh", "starting_structure": "a measured one from the Crystallography Open Database"}, "notes_on_the_results": {"notes": ["The DFT code strained the relaxed crystal in r²SCANh. Its stresses are corrected for a coarse k-mesh by runs of r²SCAN. r²SCAN has next to no gap there, so a second coarse mesh checks that correction. With unscreened exchange a metal's shear constants may be further off.", "Elastic constants in GPa (atoms relaxed under strains of about 2%, x along a and y in the plane of a and b): C₁₁ = 585, C₁₂ = 162, C₁₃ = 270, C₃₃ = 428, C₄₄ = 49.9, C₆₆ = 170.", "A polycrystal, by Hill's mean: bulk modulus 333 GPa, shear modulus 97.0 GPa, Young's modulus 265 GPa, Poisson's ratio 0.37. The crystal is so anisotropic that the mean is only a rough guide, since Reuss's and Voigt's bounds put the shear modulus between 80.4 and 114 GPa.", "The constants are rough, as the different strains' results disagree by up to 52 GPa.", "A strain moves atoms by up to 0.07 Å, so a constant may depend on the strain's size.", "With 245 k-points on the coarse mesh in place of 216, the bulk and shear moduli are 333 and 99.8 GPa, and single strains' stiffnesses move by up to 6%.", "Held at r²SCANh's lattice and not its own, and with its atoms relaxed, r²SCAN gives a bulk modulus of 334 GPa and a shear modulus of 95.7 GPa."], "on_the_method": {"caveats": ["The constants are rough, as the different strains' results disagree by up to 52 GPa.", "With 245 k-points on the coarse mesh in place of 216, the bulk and shear moduli are 333 and 99.8 GPa, and single strains' stiffnesses move by up to 6%."]}}, "run_times": {"this_calculation": ["r²SCAN relaxation in a fixed cell for the elastic constants, 5 runs (6 atoms, 16×16×16 k-mesh): from 20 s (3 steps) to 3.0 min (10 steps) on 16 vCPUs, summing to 5.8 min.", "r²SCANh relaxation in a fixed cell for the elastic constants, 4 runs (6 atoms, 6×6×6 k-mesh): from 48 s (2 steps) to 5.8 min (10 steps) on 16 vCPUs (AMD EPYC), summing to 10 min.", "r²SCAN single point for the elastic constants, 8 runs (6 atoms): from 3 s (6×6×6 k-mesh) to 4 s (245 k-points) on 4 vCPUs (AMD EPYC), summing to 28 s.", "r²SCAN single point for the elastic constants, 4 runs (6 atoms, 16×16×16 k-mesh): 6 to 34 s each on 16 vCPUs, summing to 62 s.", "r²SCANh single point for the elastic constants, 4 runs (6 atoms, 245 k-points): 23 to 54 s each on 16 vCPUs, summing to 3.0 min.", "Together these used 5.4 vCPU-hours."]}}